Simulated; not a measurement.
{"formula": "LaGeTe3", "space_group": "P2_1/c", "property": "electric field gradients and quadrupole couplings", "method": {"name": "r²SCAN+rVV10", "program": "dft", "known_error": "In our tests on 74 crystals, 83 quadrupole couplings of various elements lay typically 10% from the measured ones, and within 25% four times in five, though small ones can be far off."}, "notes": ["The gradients are for atoms at rest. Vzz is the tensor's principal value of largest size. A coupling is the size of eQVzz/h, for the isotope's tabulated quadrupole moment Q (Stone, IAEA, INDC(NDS)-0833, 2021). A site's number counts its element's sites in the structure's order.", "Spin–orbit coupling is left out, which can move the gradients at and beside Te. In our tests it moved some heavy elements' by next to nothing, and Bi's in Bi₂Se₃ by over half.", "The remaining notes are on the crystal's structure and ground state.", "Without spin–orbit coupling, a narrow gap in r²SCAN+rVV10 of a compound of Sb, Te, Hg or Tl can be too wide as well as too narrow.", "With spin–orbit coupling a gap in r²SCAN+rVV10 is usually too narrow, so it needn't be nearer the real one than the gap without."], "caution": "Some of these results are doubtful; see the notes after them.", "values": {"sites": {"La": {"Vzz_1e21_V_per_m2": -5.58, "asymmetry": 0.82, "Vzz_axis": "at 37° to its shortest bond (to Te)", "isotope": "139La", "quadrupole_coupling_size_MHz": 27.8, "highest_NQR_line_MHz": 5.53}, "Ge": {"Vzz_1e21_V_per_m2": -4.92, "asymmetry": 0.47, "isotope": "73Ge", "quadrupole_coupling_size_MHz": 23.3, "highest_NQR_line_MHz": 3.82}, "Te1": {"Vzz_1e21_V_per_m2": 43.8, "asymmetry": 0.17}, "Te2": {"Vzz_1e21_V_per_m2": 42.9, "asymmetry": 0.21}, "Te3": {"Vzz_1e21_V_per_m2": 50.3, "asymmetry": 0.25}}}, "structure": {"cell": {"a": 7.444, "b": 8.519, "c": 12.468, "beta": 124.4}, "sites": [["La", "4e", 0.2093, 0.1235, 0.2504], ["Ge", "4e", 0.1408, 0.5952, 0.066], ["Te", "4e", 0.0923, 0.1784, 0.9385], ["Te", "4e", 0.2912, 0.6927, 0.9358], ["Te", "4e", 0.4258, 0.033, 0.7839]], "relaxed_in": "r²SCAN+rVV10", "starting_structure": "a calculated one from the Alexandria database"}, "ground_state": {"method": "r²SCAN+rVV10", "program": "dft", "energy_above_hull_meV_per_atom": 39, "magnetic_order": "none"}, "notes_on_the_results": {"notes": ["Where the asymmetry is near 1, Vzz's sign and axis say little.", "The remaining notes are on the crystal's structure and ground state.", "The ground state's band edges weren't searched for again with spin–orbit coupling, so its gap with that may be too wide."]}, "run_times": {"this_property": ["r²SCAN+rVV10 single point with electric field gradients (20 atoms, 60 k-points): 24 s on 16 vCPUs (AMD EPYC)."]}}